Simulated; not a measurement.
{"formula": "La3Mg2Ag4", "space_group": "C2/m", "property": "plasma frequency and Fermi velocity", "method": {"name": "r²SCAN", "program": "The DFT code and BoltzTraP2 26.3.1", "known_error": "In our tests on 28 metals, its plasma frequencies missed the measured ones by 13% in the median and were mostly too high, most of all in the magnets Fe and FeSn, at 1.7 and 2.6 times the measured."}, "notes": ["BoltzTraP2 interpolated the bands from 2017 irreducible k-points. The sums over the Fermi surface are at 300 K, without spin–orbit coupling. The plasma frequency is Drude's, unscreened. All electrons are taken to have one mean free path λ, which isn't calculated. Correlations that make electrons heavier are left out."], "structure": {"cell": {"a": 11.522, "b": 4.863, "c": 9.212, "beta": 117.26}, "sites": [["La", "2a", 0, 0, 0], ["La", "4i", 0.3636, 0, 0.3085], ["Mg", "4i", 0.3317, 0, 0.6621], ["Ag", "4i", 0.0737, 0, 0.4034], ["Ag", "4i", 0.2735, 0, 0.9316]], "relaxed_in": "r²SCAN", "starting_structure": "a calculated one from the Alexandria database"}, "values": {"plasma_frequency_eV": 3.05, "rms_fermi_velocity_1e5_m_per_s": 3.94, "resistivity_times_mean_free_path_1e-16_ohm_m2": 22.6, "lowest_plasma_frequency_eV": 2.61, "highest_plasma_frequency_eV": 3.73, "resistivity_times_mean_free_path_along_best_axis_1e-16_ohm_m2": 15.8, "resistivity_times_mean_free_path_along_worst_axis_1e-16_ohm_m2": 30.6}, "ground_state": {"method": "r²SCAN", "program": "dft", "energy_above_hull_meV_per_atom": 30, "magnetic_order": "none"}, "notes_on_the_results": {"notes": ["The plasma frequency is 3.73 eV along b, 2.69 at 10° from [10−1] and 2.61 at 4° from [101], with a root mean square of 3.05. On their own k-mesh, these sums have 0.59 states per eV and atom at the Fermi level.", "The resistivity times λ is 15.8 × 10⁻¹⁶ Ω m² along b, 27.2 at 6° from [10−1] and 30.6 at 8° from [101], with a harmonic mean of 22.6."]}, "run_times": {"this_property": ["r²SCAN single point with band energies, 8 runs (9 atoms, 192 k-points): from 15 s (bands at 270 k-points) to 44 s (bands at 1,009 k-points) on 16 vCPUs (AMD EPYC), summing to 3.5 min.", "BoltzTraP2, band interpolation and Boltzmann transport, 4 runs (9 atoms, 7 bands): from 4 s (104 irreducible k-points) to 25 s (2,017 irreducible k-points) on 4 vCPUs (Intel Xeon), summing to 40 s.", "Together these used 59 vCPU-minutes."]}}